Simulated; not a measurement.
{"formula": "Hf8C4N3", "space_group": "C2/m", "property": "plasma frequency and Fermi velocity", "method": {"name": "r²SCAN", "program": "The DFT code and BoltzTraP2 26.3.1", "known_error": "In our tests on 28 metals, its plasma frequencies missed the measured ones by 13% in the median and were mostly too high, most of all in the magnets Fe and FeSn, at 1.7 and 2.6 times the measured."}, "notes": ["BoltzTraP2 interpolated the bands from 744 irreducible k-points. The sums over the Fermi surface are at 300 K, without spin–orbit coupling. The plasma frequency is Drude's, unscreened. All electrons are taken to have one mean free path λ, which isn't calculated. Correlations that make electrons heavier are left out."], "structure": {"cell": {"a": 9.159, "b": 9.18, "c": 6.481, "beta": 134.86}, "sites": [["Hf", "4g", 0, 0.2443, 0], ["Hf", "4h", 0, 0.2523, 0.5], ["Hf", "4i", 0.2441, 0, 0.4874], ["Hf", "4i", 0.2455, 0, -0.0001], ["C", "2a", 0, 0, 0], ["C", "2d", 0, 0.5, 0.5], ["C", "4e", 0.25, 0.25, 0], ["N", "2c", 0, 0, 0.5], ["N", "4f", 0.25, 0.25, 0.5]], "relaxed_in": "r²SCAN", "starting_structure": "a calculated one from the Alexandria database"}, "values": {"plasma_frequency_eV": 3.77, "rms_fermi_velocity_1e5_m_per_s": 5.8, "resistivity_times_mean_free_path_1e-16_ohm_m2": 21.8, "lowest_plasma_frequency_eV": 3.58, "highest_plasma_frequency_eV": 4.03, "resistivity_times_mean_free_path_along_best_axis_1e-16_ohm_m2": 19.5, "resistivity_times_mean_free_path_along_worst_axis_1e-16_ohm_m2": 24.0}, "ground_state": {"method": "r²SCAN", "program": "dft", "energy_above_hull_meV_per_atom": 0, "magnetic_order": "none"}, "notes_on_the_results": {"notes": ["The plasma frequency is 4.03 eV at 20° from a, 3.68 along b and 3.58 at 20° from the normal to the ab plane, with a root mean square of 3.77. On their own k-mesh, these sums have 0.21 states per eV and atom at the Fermi level.", "The resistivity times λ is 19.5 × 10⁻¹⁶ Ω m² at 20° from a, 22.5 along b and 24.0 at 20° from the normal to the ab plane, with a harmonic mean of 21.8."]}, "run_times": {"this_property": ["r²SCAN single point with band energies, 5 runs (15 atoms, 6×6×6 k-mesh): from 18 s (bands at 100 k-points) to 47 s (bands at 744 k-points) on 16 vCPUs (AMD EPYC), summing to 2.8 min.", "BoltzTraP2, band interpolation and Boltzmann transport, 3 runs (15 atoms): from 5 s (3 bands, 100 irreducible k-points) to 9 s (4 bands, 744 irreducible k-points) on 4 vCPUs (AMD EPYC), summing to 19 s.", "Together these used 46 vCPU-minutes."]}}